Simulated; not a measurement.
{"material": "amorphous Zr₅₀Ti₄₂La₈ oxide", "nominal_atomic_percent": {"La": 2.7, "O": 66.22, "Ti": 14.19, "Zr": 16.89}, "how_its_cells_were_made": "The learned potential PET-MAD-S 1.6 cooled 6 melts of about 99 atoms (starting temperature 3400 to 3800 K) at 75 to 240 K/ps, with its pressure corrected to DFT's, to 45% of their starting temperature, and then to 300 K in a few ps. VASP, in r²SCAN+rVV10 without spin, then relaxed each glass's atoms and volume at 0 K. Springs kept the hot anions from pairing. So fast a quench leaves more disorder than a real glass has, and the composition may really crystallise or unmix.", "cell": "Number 1 of 6. One cell's values scatter about the glass's.", "atoms_in_the_cell": {"La": 2, "O": 65, "Ti": 14, "Zr": 17}, "structure": {"method": "A learned potential's quench, last relaxed in r²SCAN+rVV10 by our DFT code.", "cubic_cell_side_angstrom": 10.635, "positions_angstrom": {"La": [[5.98, 0.6, 6.16], [10.32, 8.45, 5.31]], "O": [[5.89, 3.36, 6.72], [2.02, 8.36, 9.23], [9.62, 9.94, 9.76], [10.45, 6.64, 9.22], [6.87, 10.33, 8.3], [5.37, 6.3, 5.27], [1.68, 9.62, 3.88], [0.56, 1.26, 10.54], [5.92, 4.05, 4.17], [7.43, 1.61, 4.75], [8.87, 2.13, 2.75], [9.87, 7.79, 2.99], [5.91, 7.25, 2.72], [8.51, 4.14, 4.68], [8.03, 9.38, 4.86], [4.41, 2.19, 0.66], [8.62, 8.01, 7.49], [8.43, 5.18, 9.73], [8.8, 6.56, 1.08], [4.13, 1.08, 4.61], [4.03, 8.83, 1.48], [7.72, 9.32, 1.85], [1.94, 7.91, 6.28], [1.4, 1.65, 4.87], [5.16, 8.43, 9.38], [8.47, 4.86, 7.04], [2.82, 0.16, 10.09], [9.95, 10.54, 2.16], [0.92, 6.29, 0.98], [5.87, 8.69, 6.53], [0.87, 2.24, 2.29], [5.84, 10.57, 0.2], [2.42, 3.88, 1.09], [6.5, 1.67, 2.36], [4.83, 4.67, 8.8], [7.94, 6.63, 4.7], [8.15, 1.6, 10.6], [5.9, 9.98, 3.66], [1.24, 1.41, 8.04], [0.11, 3.31, 6.67], [5.98, 6.44, 0.07], [3.41, 6.26, 10.23], [3.77, 9.99, 7.29], [6.37, 3.57, 10.56], [2.83, 6.44, 2.57], [5.07, 4.8, 1.78], [2.9, 2.97, 9.39], [3.16, 2.93, 6.57], [0.07, 3.77, 9.89], [0.13, 5.33, 4.17], [5.08, 1.54, 8.41], [2.99, 4.11, 3.87], [2.66, 0.62, 2.34], [6.64, 6.51, 8.03], [0.88, 9.01, 0.69], [10.16, 4.39, 1.7], [4.09, 8.43, 4.61], [0.25, 9.91, 7.23], [7.65, 4.55, 2.21], [7.64, 8.36, 10.04], [10.44, 6.29, 6.75], [3.78, 6.91, 7.58], [1.86, 4.87, 7.95], [8.93, 1.32, 7.7], [10.01, 0.25, 4.67]], "Ti": [[0.8, 0.46, 3.33], [2.99, 2.48, 4.85], [10.15, 5.45, 0.04], [3.75, 8.39, 6.41], [7.37, 3.02, 3.53], [4.92, 6.54, 8.96], [7.14, 5.11, 0.52], [4.47, 3.14, 7.83], [8.36, 0.46, 9.14], [8.87, 6.29, 8.15], [1.29, 3.27, 8.54], [6.2, 1.73, 0.64], [9.98, 4.68, 5.85], [7.02, 8.43, 8.28]], "Zr": [[3.85, 9.97, 3.3], [0.96, 10.21, 9.22], [8.14, 0.13, 3.37], [9.01, 5.9, 3.1], [6.11, 8.44, 0.91], [4.18, 4.26, 0.13], [4.58, 5.68, 3.42], [6.76, 4.97, 5.83], [2.41, 7.71, 0.71], [9.9, 2.37, 1.05], [1.5, 4.87, 2.57], [10.59, 1.14, 6.48], [2.36, 1.79, 0.77], [1.61, 6.81, 7.94], [9.55, 8.65, 1.11], [6.41, 8.13, 4.58], [4.5, 10.4, 9.19]]}}, "density": {"method": "The volume that VASP's r²SCAN+rVV10 gave after the learned potential's quench.", "known_error": "It was 4% from the measured density (root mean square) in 45 oxide glasses and dense films.", "g_per_cm3": 4.88}, "thermal_conductivity": {"method": "Calculated by the harmonic theory of Allen and Feldman, in r²SCAN+rVV10 without spin, by our plane-wave PAW DFT code. That relaxed the cell's atoms again at its volume, to 0.003 eV/Å, and found its force constants by perturbation theory, at 500 eV and Γ. They were interpolated to 4×4×4 wavevectors, with the long-ranged forces of the Born charges. A mode's diffusivity sums its couplings to the others by the heat flux, and we gave that sum's delta function a Gaussian's standard deviation of 1.2 meV, which is four spacings of the lower half of the modes. The modes have Bose–Einstein statistics, and the structure is frozen at every temperature. Anharmonicity, the long free paths of sound waves, any electrons' heat and a film's interfaces are left out.", "known_error": "It usually reads low, and it failed its check on films. For about 55 bulk oxide glasses at room temperature, it gave a median 0.8 of the measured value, and 0.65 to 1.1 for eight in ten. About a quarter of those were measured as diffusivities, which we multiplied by our own heat capacities. For 19 oxide and nitride films the median was 0.8 too, but that range was 0.5 to 1.6, and it predicted the changes between one laboratory's films no better than assuming none. In–Zn and In–Ga–Zn oxides read 0.45 to 0.75, and no oxide of Hf or Zr could be checked. Other temperatures are nearly unchecked, and the cold values can be much lower still, as Si₃N₄'s was at 100 K.", "cautions": ["Some of these results are doubtful; see the notes after them."], "at_300_k_w_per_m_k": 1.03, "along_x_y_and_z_at_300_k_w_per_m_k": [1.06, 1.0, 1.02], "by_temperature_w_per_m_k": {"100 K": 0.496, "150 K": 0.701, "200 K": 0.849, "250 K": 0.954, "300 K": 1.03, "400 K": 1.12, "500 K": 1.17, "600 K": 1.2}, "notes_on_the_results": {"cautions": ["In this cell, some interpolated modes away from Γ are imaginary, and are left out."]}}, "dielectric_response": {"method": "Perturbation theory in r²SCAN+rVV10 by our DFT code, on a shifted 2×2×2 mesh, with the ions' part from the harmonic modes at Γ. One soft mode can dominate that part in a cell.", "known_error": "These weren't themselves checked against measurements. In 356 oxide cells both constants were a median 2% above those of a method in VASP, whose static constant erred by about 25% against measured oxides. That one was 1.6 to 1.8 times too high for five of nine films with much La or Zr, and only 0.4 to 0.6 of the four highest measured constants, those of Nb₂O₅, SrTa₂O₆, LaLuO₃ and a bismuth borate.", "electronic_dielectric_constant": 4.95, "static_dielectric_constant": 27.8, "mean_born_charges_e": {"La": 4.55, "O": -2.61, "Ti": 5.01, "Zr": 5.32}}, "notes_on_the_results": {"remarks": ["1 of the 6 melts showed Bragg peaks at first, and ended amorphous only when cooled again, faster."]}, "run_times": ["r²SCAN+rVV10 relaxation, perturbation theory with a field and Allen–Feldman sums in our DFT code (98 atoms): 575 s on 16 vCPUs (AMD EPYC)."]}